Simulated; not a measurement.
{"property": "adsorption energy", "adsorbate": "AcOH", "adsorbate_name": "acetic acid", "adsorbate_formula": "C2H4O2", "surface": "bare Ta(110)", "series": ["Adsorption of AcOH on the close-packed faces of bare metals, changing the metal"], "definition": "The energy of the slab with one adsorbate, less those of the relaxed clean slab and the free adsorbate, so that a negative one means binding. It has no zero-point, thermal or spin–orbit term.", "method": "Plane-wave PAW DFT, with a dipole correction and Gaussian smearing of 0.2 eV, extrapolated to none. r²SCAN+rVV10 relaxed the slabs at a cutoff of 570 eV with a shifted 3×3 mesh. rev-vdW-DF2 and vdW-DF2 each relaxed the lowest structure and its references again, with no search of its own (so a looser form may be lower in it) and with the slab scaled to its own lattice, at 510 eV (570 for vdW-DF2). The free adsorbate is in a box, at Γ with 0.01 eV of smearing. The DFT code's cutoffs are the middle of a smooth edge, and its single points have its search for lower electronic states. The slab's runs have no spin.", "slab": "The slab was cut from the bulk crystal, with 4 atomic layers. The lowest 2 are held at the bulk's places. Its cell has 64 Ta, and one adsorbate on one side, which is 0.81 per nm².", "search": "The learned potential PET-MAD with D3 and another learned potential proposed poses from 240 starts and 48 further moves. DFT took a few steps in 10 trials, and went on to relax 3. The search was for the whole molecule, and didn't look for its reactions, whose products may lie much lower. Starts were put in contact, so a barrier may lie between the gas and a structure here.", "known_errors": "Against 16 measured energies of NH₃ and small organic molecules on Cu, Ag, Au and Pt, r²SCAN+rVV10 failed our check. It missed them by 0.22 eV on average (31% of their mean), always binding too strongly, and changes between like cases by 0.22 eV (42%). The other methods' errors in the energies were 11% in rev-vdW-DF2, 34% in vdW-DF2 and 55% in RPBE (4 cases). Against the RPA on its own structures, on Cu, Ru, Mo and TiN, r²SCAN+rVV10 bound molecules more strongly by 0.42 eV on average (44%, in 38 cases), and atoms and radicals by 0.45 eV (12%, in 17). rev-vdW-DF2 did so by 21% and 13%. In 70 random cases, two searches that were at least as thorough as this one differed by over 0.05 eV in five (by up to 1.2 eV, or about 50%), and in a sixth only one of them found a minimum with the molecule whole. So a lower structure is missed in a few per cent or more. In 25 cases, 1.3 to 2 times the area moved the energy by 0.02 eV on average (1%), and 0.19 at most. On ten metallic faces two more held layers moved CO's and O's energies by 0.06 eV on average (2%), and by 0.13 at most.", "adsorption_energy_eV": {"r²SCAN+rVV10": -2.77, "rev-vdW-DF2": -2.23, "vdW-DF2": null}, "why_null": {"vdW-DF2": "It didn't keep this form in that functional. It is split into C2H3O (bonded to the surface's Ta) and OH (bonded to the surface's Ta). Within the adsorbate 1 C–O bond opened."}, "agreement": "The 2 functionals agree on the sign. They span 0.54 eV, or 19% of r²SCAN+rVV10's value.", "lower_product_from_another_start": {"about": "So in r²SCAN+rVV10 the whole adsorbate is at best metastable. The barrier to this wasn't calculated and may be high, and other products may lie lower.", "binding": "It is split into C2H3O (bonded to the surface's Ta) and OH (bonded to the surface's Ta). Within the adsorbate 1 C–O bond opened.", "energy_from_the_same_zero_eV": {"r²SCAN+rVV10": -4.96, "rev-vdW-DF2": -4.23, "vdW-DF2": -3.61}}, "log10_of_the_desorption_rate_per_s": {"about": "Only an estimate, which takes the binding energy for the barrier. Its prefactor of 1e16 per second is assumed, and could be off by two or three powers of ten. Each 0.1 eV of error in the energy is about another, and r²SCAN+rVV10 mostly binds too strongly, so the true rate is probably higher, and may lie outside the range. A reaction may come first.", "150 °C": {"r²SCAN+rVV10": -17, "range_over_the_functionals": [-17, -11]}, "300 °C": {"r²SCAN+rVV10": -8, "range_over_the_functionals": [-8, -4]}}, "in_r²SCAN+rVV10": {"geometry": {"about": "A bond here is a distance within 0.4 Å of the sum of two covalent radii, or 0.3 Å with H.", "binding": "1 of its O is bonded to 3 Ta of the surface; 1 of its C is bonded to 1 Ta of the surface; 1 of its O is bonded to 2 Ta of the surface.", "bonds_to_the_surface": {"adsorbate O (which had bonds to 1 C) to surface Ta": {"ang": [2.13, 2.21, 2.39], "bond_index_ICOBI": [0.4, 0.34, 0.2]}, "adsorbate C (which had bonds to 1 C and 2 O) to surface Ta": {"ang": [2.24], "bond_index_ICOBI": [0.48]}, "adsorbate O (which had bonds to 1 C and 1 H) to surface Ta": {"ang": [2.23, 2.42], "bond_index_ICOBI": [0.27, 0.17]}}, "height_of_its_lowest_O_over_the_outermost_Ta_ang": 1.38, "its_most_changed_bonds_free_and_adsorbed_ang": {"C–O": [[1.203, 1.425], [1.356, 1.485]], "C–H": [[1.09, 1.098], [1.085, 1.09], [1.091, 1.09]], "O–H": [[0.968, 0.971]]}, "largest_move_in_the_slab_but_for_H_ang": {"Ta": 0.14}, "shortest_distance_to_its_periodic_images_ang": 8.23}, "parts_of_the_energy_eV": {"straining_the_slab": 0.22, "straining_the_adsorbate": 3.83, "joining_the_two_in_those_shapes": -6.82}, "rVV10's_term_within_the_whole_eV": -0.42, "bader_charges_e": {"net_on_the_adsorbate's_atoms": -1.24, "at_its_closest_bonds_before_and_after": {"adsorbate C (which had bonds to 1 C and 2 O)": [1.64, 0.49], "adsorbate O (which had bonds to 1 C)": [-1.23, -1.24], "adsorbate O (which had bonds to 1 C and 1 H)": [-1.15, -1.23], "surface Ta": [-0.13, 0.25]}}, "dipole_of_the_free_adsorbate_debye": 1.77, "work_function_clean_and_covered_eV": [4.98, 4.09], "d_band_centre_of_the_clean_site_from_the_fermi_level_eV": {"Ta": 1.24}, "other_relaxed_structures": [{"binding": "1 of its C is bonded to 1 Ta of the surface; 1 of its O is bonded to 3 Ta of the surface; 1 of its O is bonded to 1 Ta of the surface.", "closest_bonds": ["adsorbate C (which had bonds to 1 C and 2 O) to surface Ta, 2.22 Å", "adsorbate O (which had bonds to 1 C) to surface Ta, 2.14 Å"], "energy_from_the_same_zero_eV": -2.72}], "structure": {"about": "In Å, from the slab's nearest atom, with z along the outward normal.", "cell_ang": [[11.41, 0.0, 0.0], [-3.803, 10.757, 0.0], [0.0, 0.0, 28.0]], "adsorbate": ["C 1.70 -2.34 3.25", "C 2.08 -1.98 1.85", "O 1.41 -0.82 1.36", "O 3.50 -1.56 1.79", "H 2.25 -3.23 3.57", "H 0.64 -2.58 3.29", "H 1.89 -1.50 3.93", "H 3.93 -1.40 2.65"], "nearest_atoms_of_the_slab": ["Ta 0.00 0.00 0.00", "Ta 2.98 0.02 0.03", "Ta 3.94 -2.85 0.04", "Ta 1.04 -2.77 0.02", "Ta 5.90 -0.04 -0.07", "Ta 2.03 -1.40 -2.25", "Ta 1.99 2.66 -0.05", "Ta 2.06 -5.46 -0.04", "Ta 6.80 -2.79 -0.04", "Ta -1.82 -2.73 -0.05"]}}, "as_the_other_functionals_relaxed_it": {"rev-vdW-DF2": {"lattice_longer_by_percent": 0.2, "bond_from_its_O_to_Ta_ang": 2.13}}, "orbital_levels_from_the_vacuum_eV": {"about": "An empty level within 1.2 eV of the vacuum is left out.", "r²SCAN+rVV10": {"free_adsorbate": {"highest_filled": -6.82}}}, "runs_below": "They are those on the slab with its adsorbate, and any that ran out of memory. The references' had like inputs, and are left out with their warnings. The first steps were stopped after six on purpose, which the DFT code can call a failure.", "run_times": ["relaxations with a learned potential, and not DFT (72 atoms): 31 s on one shared H100.", "search for poses with the learned potential PET-MAD-S 1.6.0 and D3 (72 atoms): 754 s on 16 vCPUs (AMD EPYC).", "run in the DFT code that needed more memory, 15 runs: 163 to 841 s each on 8 vCPUs (AMD EPYC).", "r²SCAN+rVV10 first steps from several poses in the DFT code, 3 runs (72 atoms): 1,091 to 2,831 s each on 16 vCPUs (AMD EPYC).", "r²SCAN+rVV10 relaxation, 3 runs (72 atoms): 244 to 2,045 s each on 16 vCPUs (AMD EPYC).", "r²SCAN+rVV10 single point, 3 runs (72 atoms): 506 to 1,036 s each on 16 vCPUs (AMD EPYC).", "rev-vdW-DF2 relaxation, 2 runs (72 atoms): 434 to 675 s each on 16 vCPUs (AMD EPYC).", "rev-vdW-DF2 single point, 2 runs (72 atoms): 140 to 193 s each on 16 vCPUs (AMD EPYC).", "vdW-DF2 relaxation, 2 runs (72 atoms): 524 to 1,651 s each on 16 vCPUs (AMD EPYC).", "vdW-DF2 single point, 2 runs (72 atoms): 183 to 249 s each on 16 vCPUs (AMD EPYC)."]}